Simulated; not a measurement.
{"series": "an adatom's exchange into the top layer, as the face changes (dopant: Zn; its sublattice: cation sites; crystal: AlN; cover: none)", "what_changes": "the face", "about": "These values are gathered from the members' own records, and the series may have further members that aren't given here. A pair of members is compared in the methods that have both. The methods disagree on it if two put it in opposite orders, each by more than any stated margin, and it's otherwise too close to tell if one is within that margin. Signs are counted likewise. A percentage is null where the mean size is within the margin. Agreement between methods doesn't show that they're right.", "quantities": [{"quantity": "the barrier from the lowest earlier minimum on the surface to the saddle, in eV", "methods_and_checks": ["Plane-wave PAW DFT on slabs in the DFT code, with no zero-point terms. A learned potential proposed the structures, r²SCAN+rVV10 converged them, and any other method is a single point on those. This sort of step hasn't been checked against measurements. Where 17 of our saddles' energies from the gas were set against experiments, mostly for small molecules on silicon and metals, r²SCAN+rVV10 was off by 0.38 eV on average (70% of their mean size), and too low in 16. On the same structures the error was 0.30 eV (55%) in rev-vdW-DF2, 0.28 eV (51%) in RPBE. RPBE has no dispersion term, so can put a state that dispersion binds, as it does a large adsorbed molecule, far too high. The methods' agreement is therefore also counted without it."], "members": [{"member": "(10-10)", "r²SCAN+rVV10": 2.25, "HSE06-D3(BJ)": 2.31, "rev-vdW-DF2": 2.26, "RPBE": 2.25, "ωB97M-V": 2.34}, {"member": "(11-20)", "r²SCAN+rVV10": 2.72, "HSE06-D3(BJ)": 2.79, "rev-vdW-DF2": 2.69, "RPBE": 2.69, "ωB97M-V": 2.83}], "agreement": {"margin": 0.03, "all methods but RPBE": {"on_each_member's_sign": {"agree": 2, "disagree": 0}, "on_each_pair's_order": {"agree": 1, "disagree": 0}}, "all methods": {"on_each_member's_sign": {"agree": 2, "disagree": 0}, "on_each_pair's_order": {"agree": 1, "disagree": 0}}, "HSE06-D3(BJ) against r²SCAN+rVV10": {"on_each_member's_sign": {"agree": 2, "disagree": 0}, "on_each_pair's_order": {"agree": 1, "disagree": 0}, "mean_difference": 0.065, "mean_absolute_difference_as_percent_of_the_mean_size": 2.6, "mean_absolute_difference_in_changes_between_members_as_percent_of_their_mean_size": 2.1}, "rev-vdW-DF2 against r²SCAN+rVV10": {"on_each_member's_sign": {"agree": 2, "disagree": 0}, "on_each_pair's_order": {"agree": 1, "disagree": 0}, "mean_difference": -0.01, "mean_absolute_difference_as_percent_of_the_mean_size": 0.8, "mean_absolute_difference_in_changes_between_members_as_percent_of_their_mean_size": 8.5}, "ωB97M-V against r²SCAN+rVV10": {"on_each_member's_sign": {"agree": 2, "disagree": 0}, "on_each_pair's_order": {"agree": 1, "disagree": 0}, "mean_difference": 0.1, "mean_absolute_difference_as_percent_of_the_mean_size": 4.0, "mean_absolute_difference_in_changes_between_members_as_percent_of_their_mean_size": 4.3}, "RPBE against r²SCAN+rVV10": {"on_each_member's_sign": {"agree": 2, "disagree": 0}, "on_each_pair's_order": {"agree": 1, "disagree": 0}, "mean_difference": -0.015, "mean_absolute_difference_as_percent_of_the_mean_size": 0.6, "mean_absolute_difference_in_changes_between_members_as_percent_of_their_mean_size": 6.4}}}, {"quantity": "the largest rise on the whole way from the reactants to the products, any desorption included, in eV", "methods_and_checks": ["Plane-wave PAW DFT on slabs in the DFT code, with no zero-point terms. A learned potential proposed the structures, r²SCAN+rVV10 converged them, and any other method is a single point on those. This sort of step hasn't been checked against measurements. Where 17 of our saddles' energies from the gas were set against experiments, mostly for small molecules on silicon and metals, r²SCAN+rVV10 was off by 0.38 eV on average (70% of their mean size), and too low in 16. On the same structures the error was 0.30 eV (55%) in rev-vdW-DF2, 0.28 eV (51%) in RPBE. RPBE has no dispersion term, so can put a state that dispersion binds, as it does a large adsorbed molecule, far too high. The methods' agreement is therefore also counted without it."], "members": [{"member": "(10-10)", "r²SCAN+rVV10": 2.25, "HSE06-D3(BJ)": 2.31, "rev-vdW-DF2": 2.26, "RPBE": 2.25, "ωB97M-V": 2.34}, {"member": "(11-20)", "r²SCAN+rVV10": 2.72, "HSE06-D3(BJ)": 2.79, "rev-vdW-DF2": 2.69, "RPBE": 2.69, "ωB97M-V": 2.83}], "agreement": {"margin": 0.03, "all methods but RPBE": {"on_each_member's_sign": {"agree": 2, "disagree": 0}, "on_each_pair's_order": {"agree": 1, "disagree": 0}}, "all methods": {"on_each_member's_sign": {"agree": 2, "disagree": 0}, "on_each_pair's_order": {"agree": 1, "disagree": 0}}, "HSE06-D3(BJ) against r²SCAN+rVV10": {"on_each_member's_sign": {"agree": 2, "disagree": 0}, "on_each_pair's_order": {"agree": 1, "disagree": 0}, "mean_difference": 0.065, "mean_absolute_difference_as_percent_of_the_mean_size": 2.6, "mean_absolute_difference_in_changes_between_members_as_percent_of_their_mean_size": 2.1}, "rev-vdW-DF2 against r²SCAN+rVV10": {"on_each_member's_sign": {"agree": 2, "disagree": 0}, "on_each_pair's_order": {"agree": 1, "disagree": 0}, "mean_difference": -0.01, "mean_absolute_difference_as_percent_of_the_mean_size": 0.8, "mean_absolute_difference_in_changes_between_members_as_percent_of_their_mean_size": 8.5}, "ωB97M-V against r²SCAN+rVV10": {"on_each_member's_sign": {"agree": 2, "disagree": 0}, "on_each_pair's_order": {"agree": 1, "disagree": 0}, "mean_difference": 0.1, "mean_absolute_difference_as_percent_of_the_mean_size": 4.0, "mean_absolute_difference_in_changes_between_members_as_percent_of_their_mean_size": 4.3}, "RPBE against r²SCAN+rVV10": {"on_each_member's_sign": {"agree": 2, "disagree": 0}, "on_each_pair's_order": {"agree": 1, "disagree": 0}, "mean_difference": -0.015, "mean_absolute_difference_as_percent_of_the_mean_size": 0.6, "mean_absolute_difference_in_changes_between_members_as_percent_of_their_mean_size": 6.4}}}, {"quantity": "the reaction energy, in eV", "methods_and_checks": ["Plane-wave PAW DFT on slabs in the DFT code, with no zero-point terms. A learned potential proposed the structures, r²SCAN+rVV10 converged them, and any other method is a single point on those. This sort of step hasn't been checked against measurements. Where 17 of our saddles' energies from the gas were set against experiments, mostly for small molecules on silicon and metals, r²SCAN+rVV10 was off by 0.38 eV on average (70% of their mean size), and too low in 16. On the same structures the error was 0.30 eV (55%) in rev-vdW-DF2, 0.28 eV (51%) in RPBE. RPBE has no dispersion term, so can put a state that dispersion binds, as it does a large adsorbed molecule, far too high. The methods' agreement is therefore also counted without it."], "members": [{"member": "(10-10)", "r²SCAN+rVV10": 1.57, "HSE06-D3(BJ)": 1.58, "rev-vdW-DF2": 1.61, "RPBE": 1.63, "ωB97M-V": 1.58}, {"member": "(11-20)", "r²SCAN+rVV10": 1.93, "HSE06-D3(BJ)": 1.95, "rev-vdW-DF2": 1.9, "RPBE": 1.96, "ωB97M-V": 1.88}], "agreement": {"margin": 0.03, "all methods but RPBE": {"on_each_member's_sign": {"agree": 2, "disagree": 0}, "on_each_pair's_order": {"agree": 1, "disagree": 0}}, "all methods": {"on_each_member's_sign": {"agree": 2, "disagree": 0}, "on_each_pair's_order": {"agree": 1, "disagree": 0}}, "HSE06-D3(BJ) against r²SCAN+rVV10": {"on_each_member's_sign": {"agree": 2, "disagree": 0}, "on_each_pair's_order": {"agree": 1, "disagree": 0}, "mean_difference": 0.015, "mean_absolute_difference_as_percent_of_the_mean_size": 0.9, "mean_absolute_difference_in_changes_between_members_as_percent_of_their_mean_size": 2.8}, "rev-vdW-DF2 against r²SCAN+rVV10": {"on_each_member's_sign": {"agree": 2, "disagree": 0}, "on_each_pair's_order": {"agree": 1, "disagree": 0}, "mean_difference": 0.005, "mean_absolute_difference_as_percent_of_the_mean_size": 2.0, "mean_absolute_difference_in_changes_between_members_as_percent_of_their_mean_size": 19.4}, "ωB97M-V against r²SCAN+rVV10": {"on_each_member's_sign": {"agree": 2, "disagree": 0}, "on_each_pair's_order": {"agree": 1, "disagree": 0}, "mean_difference": -0.02, "mean_absolute_difference_as_percent_of_the_mean_size": 1.7, "mean_absolute_difference_in_changes_between_members_as_percent_of_their_mean_size": 16.7}, "RPBE against r²SCAN+rVV10": {"on_each_member's_sign": {"agree": 2, "disagree": 0}, "on_each_pair's_order": {"agree": 1, "disagree": 0}, "mean_difference": 0.045, "mean_absolute_difference_as_percent_of_the_mean_size": 2.6, "mean_absolute_difference_in_changes_between_members_as_percent_of_their_mean_size": 8.3}}}]}